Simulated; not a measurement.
{"formula": "Zn(NO3)2", "space_group": "R-3", "property": "Seebeck coefficient against doping and temperature", "of": {"carriers": "electrons"}, "method": {"name": "Boltzmann equation at a constant relaxation time, on r²SCAN's bands with spin–orbit coupling", "program": "The DFT code and BoltzTraP2 26.3.1", "known_error": "In our only tests with gaps over 1 eV in r²SCAN, on three oxides and TiCoSb, whose gaps reach 2.2 eV, it fell short of all 14 measured coefficients, typically by a third."}, "notes": ["BoltzTraP2 interpolated the bands from 41 k-points that symmetry leaves distinct, and misses further points near the edges by about 3 meV.", "Each mass is that of one parabolic band with as many electrons and the same conductivity or Seebeck coefficient.", "The values without an axis are for grains of all orientations side by side.", "While one sign of carrier conducts, the coefficient depends on how the relaxation time changes with energy, and not on its length. The second set of values has scattering in proportion to the density of states, which in doped crystals missed measurements by more, nearly always falling short, and sometimes had the wrong sign.", "Doping only moves the Fermi level in the static crystal's bands, which is crude at 10²¹ per cm³. Phonon drag and polarons are left out, and whether the crystal can be so doped or so heated isn't calculated.", "The remaining notes are on the crystal's structure and ground state.", "The gap in r²SCAN is typically 20 to 30% too narrow, by our tests."], "caution": "Some of these results are doubtful; see the notes after them.", "structure": {"cell": {"a": 10.478, "c": 12.803}, "sites": [["Zn", "3a", 0, 0, 0], ["Zn", "9e", 0.5, 0, 0], ["N", "6c", 0, 0, 0.335], ["N", "18f", 0.0447, 0.2748, 0.1171], ["O", "18f", 0.0085, 0.8854, 0.6649], ["O", "18f", 0.014, 0.6373, 0.6198], ["O", "18f", 0.0322, 0.6043, 0.1427], ["O", "18f", 0.0685, 0.1692, 0.1146]], "relaxed_in": "r²SCAN", "starting_structure": "a guess, made by putting other elements into another crystal's structure, and relaxing or resizing it with learned potentials"}, "values": {"net_doping_per_cm3": [1e+18, 1e+19, 1e+20, 1e+21], "seebeck_coefficient_microvolt_per_K": {"300 K": [-742, -544, -349, -173], "600 K": [-839, -640, -442, -248], "900 K": [-885, -687, -489, -292]}, "seebeck_coefficient_with_scattering_by_density_of_states_microvolt_per_K": {"300 K": [-639, -441, -246, -70], "600 K": [-774, -576, -378, -192], "900 K": [-858, -659, -462, -272]}, "seebeck_coefficient_by_axis_microvolt_per_K": {"a": {"300 K": [-724, -526, -331, -154], "600 K": [-807, -609, -411, -214], "900 K": [-836, -638, -439, -240]}, "c": {"300 K": [-761, -564, -368, -192], "600 K": [-862, -664, -466, -272], "900 K": [-912, -714, -516, -320]}}, "conductivity_over_relaxation_time_1e18_per_ohm_m_s": {"300 K": [0.0027, 0.027, 0.26, 2.1], "600 K": [0.0013, 0.013, 0.13, 1.2], "900 K": [0.001, 0.01, 0.099, 0.95]}, "conductivity_over_relaxation_time_by_axis_1e18_per_ohm_m_s": {"a": {"300 K": [0.0021, 0.021, 0.2, 1.5], "600 K": [0.00086, 0.0086, 0.085, 0.76], "900 K": [0.00053, 0.0053, 0.053, 0.49]}, "c": {"300 K": [0.004, 0.039, 0.39, 3.3], "600 K": [0.0023, 0.023, 0.23, 2.2], "900 K": [0.0019, 0.019, 0.19, 1.9]}}, "fermi_level_above_the_conduction_band_bottom_eV": {"300 K": [-0.16, -0.1, -0.04, 0.03], "600 K": [-0.4, -0.28, -0.16, -0.04], "900 K": [-0.65, -0.47, -0.29, -0.11]}, "conductivity_mass_in_electron_masses": {"300 K": [10, 10, 11, 13], "600 K": [21, 21, 21, 23], "900 K": [28, 28, 28, 30]}, "seebeck_mass_in_electron_masses": {"300 K": [6.9, 6.9, 7.0, 7.6], "600 K": [7.2, 7.2, 7.2, 7.2], "900 K": [6.9, 6.9, 6.9, 6.9]}, "highest_power_factor_over_relaxation_time_1e10_W_per_m_K2_s": {"300 K": 6.3, "600 K": 7.5, "900 K": 8.1}, "doping_at_that_power_factor_per_cm3": {"300 K": 1e+21, "600 K": 1e+21, "900 K": 1e+21}, "seebeck_coefficient_at_that_power_factor_microvolt_per_K": {"300 K": -173, "600 K": -248, "900 K": -292}, "gap_of_these_bands_eV": 3.8}, "ground_state": {"method": "r²SCAN", "program": "dft", "energy_above_hull_meV_per_atom": 0, "magnetic_order": "none"}, "notes_on_the_results": {"notes": ["The electrons are so heavy that they may hop rather than move in bands, which the calculation assumes.", "The bands have a gap of 3.80 eV, against a gap of 3.80 eV without spin–orbit coupling.", "Within 0.3 eV of their bottom, the conduction bands have minima at the zone-boundary point k = (0, 1, 0.5) (one valley), at the zone-boundary point k = (0, 1, 0.5) (one valley, 0.07 eV higher), at the zone-boundary point k = (0, 1, 0.5) (one valley, 0.11 eV higher), at a point near k = (0, 0, 0.62) (2 valleys, 0.13 eV higher) and further off at other points. Here k is in the reciprocal axes of the conventional cell. Valleys with a barrier of under 15 meV between them count as one.", "The highest power factor is sought among the dopings of 10¹⁷ to 10²¹ per cm³ that give the coefficient the carriers' own sign, and leave the Fermi level within 0.5 eV of the gap. At 300, 600 and 900 K it is still rising at one of those limits."]}, "run_times": {"this_property": ["r²SCAN+SOC single point with band energies, 2 runs (36 atoms, 3×3×3 k-mesh): 25 s (bands at 20 k-points) and 56 s (bands at 61 k-points) on 16 vCPUs (Intel Xeon).", "BoltzTraP2, band interpolation and Boltzmann transport (36 atoms, 18 bands, 41 irreducible k-points): 6 s on 4 vCPUs (AMD EPYC).", "BoltzTraP2, band interpolation and search for valleys (36 atoms, 18 bands, 41 irreducible k-points): 3 s on 4 vCPUs (AMD EPYC).", "Together these used 22 vCPU-minutes."]}}